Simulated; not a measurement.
{"formula": "Zr2Ir6B", "space_group": "P4/mmm", "property": "orbital make-up of the electronic states", "method": {"name": "r²SCAN, with Löwdin's projections of the states", "program": "our DFT code", "known_error": "In our tests on 61 crystals, our DFT code and VASP agreed within 0.05 eV on a centre and 1 point on a share nine times in ten, but another choice of orbitals often changes a share by 10 to 60% of itself, and typically moves a centre by 0.1 eV, or by 0.3 for an early metal's d and 0.7 for a metal's p."}, "notes": ["Our DFT code projects the states on free atoms' orbitals, made orthogonal by Löwdin's method, and our own script averages over energy, so counts and shares are approximate.", "A shell's centre is the mean energy of the middle 80% of its filled states, over all its element's atoms, and its marks are the means around their 10% and 90% points. Its count includes its share of the bonds, so a formally empty shell has one too.", "Energies are from the Fermi level, and states are counted down to −12 eV, or −17 for Zr 4d and B 2p. A shell may have gaps between its marks, so its centre is a mean and needn't be a level. Weight in a distant band can pull a mark far out, and the centre too.", "Densities of states are of both spins, and are converged to about 5%, except beside narrow peaks and in dips. Those at the Fermi level are averaged over about 0.1 eV, so beside a steep edge they take in its tail.", "The rest of the states lies in shells that aren't named, such as most elements' outer s, or in no orbital, as between the atoms. Most metals' empty p shells aren't projected on, so their neighbours' counts and shares take in part of that weight.", "These states are calculated without spin–orbit coupling, which would split Ir 5d."], "values": {"filled_shells": {"Zr 4d": {"electrons_per_atom": 2.9, "centre_eV": -3.56, "lower_mark_eV": -6.1, "upper_mark_eV": -1.2}, "Ir 5d": {"electrons_per_atom": 7.9, "centre_eV": -3.51, "lower_mark_eV": -6.1, "upper_mark_eV": -1.3}, "B 2p": {"electrons_per_atom": 2.6, "centre_eV": -6.21, "lower_mark_eV": -8.3, "upper_mark_eV": -2.4}}, "states_at_the_fermi_level_per_eV_per_atom": 0.37, "mean_states_per_eV_per_atom_in_ranges_from_the_fermi_level": {"−1.5 to 0 eV": 0.58, "−0.3 to 0 eV": 0.31, "0 to 0.3 eV": 0.44, "0 to 1.5 eV": 0.33}, "shares_at_the_fermi_level_percent": {"Ir 5d": 88, "Zr 4d": 5, "B 2p": 1, "the rest": 6}, "states_at_the_fermi_level_per_eV_per_atom_of_its_element": {"Zr 4d": 0.082, "Ir 5d": 0.49, "B 2p": 0.043}}, "structure": {"cell": {"a": 4.08, "c": 7.972}, "sites": [["Zr", "2g", 0, 0, 0.2631], ["Ir", "2e", 0, 0.5, 0.5], ["Ir", "2f", 0, 0.5, 0], ["Ir", "2h", 0.5, 0.5, 0.2608], ["B", "1c", 0.5, 0.5, 0]], "relaxed_in": "r²SCAN", "starting_structure": "a calculated one from the Materials Project"}, "ground_state": {"method": "r²SCAN", "program": "our DFT code", "energy_above_hull_meV_per_atom": 93, "magnetic_order": "none"}, "notes_on_the_results": {"notes": ["Within 1.5 eV of the Fermi level the density of states, per eV and atom and averaged over about 0.1 eV, is highest (1.06) at the lower end of that range. Within 1.5 eV of the Fermi level it is lowest (0.084) at +1.00 eV.", "The remaining notes are on the crystal's structure and ground state.", "The crystal lies 93 meV per atom above another structure of this formula, one from the Materials Project in space group Fm-3m."]}, "run_times": {"this_property": ["Our DFT code, r²SCAN single point with density of states (9 atoms, 405 k-points, 2,304-point k-mesh for the density of states): 23 s on 16 vCPUs (Intel Xeon)."]}}